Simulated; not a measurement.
{"reaction": "[Sn(OH)₆]²⁻ + H₃PO₄ ⇌ [Sn(HPO₄)(OH)₄(H₂O)]²⁻ + H₂O", "what": "Exchange of hydroxide, oxide or water for H₃PO₄, to give Sn(IV) with 1 × phosphate, at a net charge of −2", "ligand": {"name": "phosphate", "as_a_neutral_molecule": "H₃PO₄", "SMILES_without_its_movable_protons,_and_with_its_donors_numbered": "[O-:1]P([O-:2])([O-:3])=[O:4]"}, "about": "An equilibrium in water at 25 °C and infinite dilution, of the sort that decides what wet etches, cleans and polishes dissolve and keep in solution. A complex here has one central atom, and is given in its lowest form found, with whatever number of bound waters that has. Ions and ligands are crossed to fill series, so many of these species would really precipitate, polymerise or react further, or form too slowly to be seen, and none of that is considered.", "series": ["Exchange of hydroxide, oxide or water for H₃PO₄, to give M(IV) with 1 × phosphate, at a net charge of −2", "Exchange of hydroxide, oxide or water for L, with a charge of 0, to give Sn(IV) with 1 × L, at a net charge of −2", "Exchange of hydroxide, oxide or water for H₃PO₄, to give Sn(IV) with n × phosphate, at a net charge of −2", "Exchange of hydroxide, oxide or water for H₃PO₄, to give Sn(IV) with 1 × phosphate, at a net charge of q"], "method": {"solvent": "There are two models of the water, both inside a continuum. The fuller one gives each solute 12 explicit outer waters, beyond any that are bound to its centre. The other has no outer waters. The continuum has no hydrogen bonds, and hydrates small or highly charged ions too weakly, so without outer waters a reaction that neutralises charge is often too favourable by many powers of ten.", "structures": "The learned potential OrbMol-v2, with a cheap continuum and corrections from DFT, searched the number of bound waters, the donors, the protons' places, the shape and the conformation. The lowest forms were then relaxed in B3LYP-D4 by PySCF, in C-PCM water with SMD's radii, with def2-SVP on H to F, def2-TZVP on heavier atoms (less the main groups' f functions), and diffuse functions on N, chalcogens and halogens. They were ranked by their free energy in ωB97M-V, the main method, less 8 kJ/mol for each bound water, which is our estimate of its gain from outer waters. The lowest was given outer waters, as were any close second and any likely form with one or two more bound waters, which may last only among outer ones. The lowest of those was then taken, by that method and the potential's vibrations, or by DFT's own where those were in doubt. It's used in every method. The model with no outer waters uses the form from which that cluster was begun, which needn't be its own lowest. Except under its clusters, a species is described below as it is with no outer waters.", "outer_waters": "The learned potential searched about 250 arrangements of the outer waters on that form, and B3LYP-D4 relaxed the whole of the likeliest cluster in which the solute keeps its protons and ligands. Its vibrations are from one-sided differences of DFT's forces, less the potential's estimate of their anharmonic error. A solute X has the chemical potential of X(H₂O)₁₂, less that of (H₂O)₁₂ at a twelfth of the liquid's concentration. One minimum so stands for the liquid's many arrangements. Bound waters may come off as it relaxes, which leaves more than 12 outer ones, and those further ones are subtracted at water's own chemical potential. The solute's conformation isn't searched again among the waters, so it may keep an inner hydrogen bond that they would really open. A free ligand, or an ion with only water's ligands, usually has the mean of two or three independent searches. Any CCSD(T) value with outer waters is ωB97M-V's, plus what CCSD(T) changes in the reaction without them, in which each proton is for this counted as H₃O⁺ less H₂O. There is none if a species has another form among the waters.", "free_energies": "All methods share the terms for nuclear motion: a rigid rotor with B3LYP-D4's unscaled harmonic vibrations, from differences of its forces, with Grimme's free-rotor entropy for modes under about 100 cm⁻¹. Small imaginary wavenumbers, which waters' nearly free turns often give, count as real. The terms include the spin's multiplicity and the symmetry number, which for a complex and its clusters is that of its donors on the nearest ideal polyhedron, halved if it's chiral and its ligand isn't. A linear complex has the whole molecule's, if that is larger. Other forms, conformers and orbital degeneracy aren't counted. Solutes are at 1 mol/L, and water is the pure liquid.", "energies": "Final energies are single points by PySCF, in the def2-TZVPD basis with density fitting, in SMD's continuum of water at 25 °C, with SMD18's radii for Br and I and at least 2 Å for each metal. Elements past Kr have def2's scalar-relativistic core potentials, and there is no other relativity, no spin–orbit coupling and no counterpoise correction. The second continuum is C-PCM, with 1.2 times the van der Waals radii (1.32 Å for H, and at least 2.4 Å for metals) and no surface tensions. The values in a vacuum are on the same structures. There most ions with two or more negative charges don't bind their last electrons, which only the basis holds in. CCSD(T) is a composite estimate of its basis limit in a vacuum, with ωB97M-V's solvation energy added: Hartree–Fock in quadruple zeta, MP2's correlation extrapolated from triple and quadruple zeta (both by PySCF), and Psi4's DLPNO-CCSD(T) less its local MP2 in triple zeta, with its normal cut-offs, but for a tight one on pairs and looser ones on triples. The bases are jun-cc-pV(n+d)Z for H, B to F and Al to Cl, cc-pwCVnZ for the d block, and aug-cc-pwCVnZ less its highest diffuse shell for the heavier p block, with core potentials from Cu on. The d block's outer cores and the heavier p block's d shells are correlated, and other cores are frozen. On 14 small reactions of ours, the local approximation was 0.014 eV (0.6% of their mean size) from canonical CCSD(T) on average, and at most 0.04 eV (3%), and bound every complex a little too weakly.", "water": "With outer waters, a water molecule's chemical potential is the step from (H₂O)₁₂ to (H₂O)₁₃, by the means of about 16 searches of each. Without them, it's that of one molecule in the continuum, at 55.34 mol/L.", "properties": "Charges, spins and Wiberg's bond orders are of ωB97M-V's orbitals in SMD, in intrinsic atomic orbitals that are built on the free atoms' Hartree–Fock orbitals. The frontier levels are that calculation's too, where the lowest empty one is often a diffuse state, and the dipole is about the centre of mass.", "tests": "Of 464 species that were searched again with twice the starts, 13 came out over 14 kJ/mol lower with outer waters, which is 2.5 powers of ten in a constant, and 13 as much higher. The largest fall was 25 kJ/mol. Of 925 searches of outer waters on ions that had several, 1 ended over 25 kJ/mol above their middle one, or the lower of two. Such a stray is left out, but wouldn't be noticed in a complex with a ligand, which nearly always has only one. In 189 reactions with no outer waters, ωB97M-V/def2-QZVPPD was 2.9 kJ/mol from the main method on average (4.2% of their free energies' mean size). In 189 reactions with no outer waters, ωB97M-V by Psi4 was 0.9 kJ/mol from the main method on average (1.3% of their free energies' mean size).", "runs": "The runs below include those on rival forms, whose warnings needn't apply to the forms that are used."}, "results": [{"model": "with 12 outer waters", "equation": "[Sn(OH)₆]²⁻ + H₃PO₄ ⇌ [Sn(HPO₄)(OH)₄(H₂O)]²⁻ + H₂O", "known_error": "We found too few measured constants of this sort to check it. As a rough guide, this is the check of our binding constants. Against 553 binding constants that were measured, or follow from measured constants, ωB97M-V's values with 12 outer waters were 2.5 powers of ten off on average (50% of their mean size), with a mean error of +1.8.", "scatter": "Independent searches of one solute's outer waters scatter by about 6 kJ/mol, which here is a standard deviation of about 1.3 in the value.", "log₁₀ K of exchange": {"ωB97M-V": 10.6, "PBE0-D3(BJ)": 10.0, "r²SCAN-D4": 8.6, "CCSD(T)": 10.7}, "agreement": "The 4 methods agree in sign, and span 2.1, or 20% of ωB97M-V's value. They share the structures and the model of the water, whose errors aren't in that spread."}, {"model": "with no outer waters", "equation": "[Sn(OH)₆]²⁻ + H₃PO₄ ⇌ [Sn(HPO₄)(OH)₄(H₂O)]²⁻ + H₂O", "known_error": "We found too few measured constants of this sort to check it. As a rough guide, this is the check of our binding constants. Against 553 binding constants that were measured, or follow from measured constants, ωB97M-V's values with no outer waters were 9.3 powers of ten off on average (185% of their mean size), with a mean error of +9.3.", "log₁₀ K of exchange": {"ωB97M-V": 17.5, "PBE0-D3(BJ)": 18.8, "r²SCAN-D4": 18.4, "LC-ωPBE-D3(BJ)": 18.6, "CCSD(T)": 17.6}, "agreement": "The 5 methods agree in sign, and span 1.3, or 7% of ωB97M-V's value. They share the structures and the model of the water, whose errors aren't in that spread.", "in_another_continuum": {"ωB97M-V in C-PCM": 20.6}}], "free_energy's_parts_kJ_per_mol": {"ωB97M-V energy in a vacuum": -249.8, "ωB97M-V SMD solvation": 123.2, "B3LYP-D4 nuclear motion, with spin and symmetry": 26.9, "total with no outer waters": -99.7, "ωB97M-V change to the model with outer waters": 39.2, "total with 12 outer waters": -60.5}, "species": [{"species": "[Sn(OH)₆]²⁻", "spin": "singlet", "coordination_number": 6, "shape": "octahedral", "bonds_to_the_centre": [{"donor": "OH", "B3LYP-D4_lengths_Å": [2.088, 2.088, 2.088, 2.101, 2.101, 2.102], "ωB97M-V_bond_orders": [0.5, 0.5, 0.5, 0.49, 0.49, 0.49]}], "ωB97M-V_charges_e": {"Sn": 1.9, "OH, on average": -0.65}, "most_positive_proton": {"on": "O", "ωB97M-V_charge_e": 0.371, "B3LYP-D4_bond_length_Å": 0.969}, "ωB97M-V_levels_eV": {"highest filled": -9.989, "lowest empty": 0.61}, "ωB97M-V_dipole_D": 6.1, "ωB97M-V_SMD_solvation_energy_kJ_per_mol": -931.0, "CCSD_T1_diagnostic": 0.016, "B3LYP-D4_zero_point_energy_kJ_per_mol": 197.1, "B3LYP-D4_symmetric_stretch_of_the_bonds_to_the_centre_cm⁻¹": 502, "symmetry_number": 24, "searched": {"relaxations by the learned potential": 264, "constitutions ranked by DFT": 5, "forms that DFT began to relax": 5}, "its_clusters_with_outer_waters": [{"hydrogen_bonds_given_to_the_outer_waters": 6, "hydrogen_bonds_taken_from_them": 10, "ωB97M-V_charge_on_them_e": -0.72, "B3LYP-D4_bonds_to_the_centre_Å": {"OH": [2.075, 2.079, 2.095, 2.101, 2.102, 2.108]}, "ωB97M-V_chemical_potential_less_that_with_no_outer_waters_kJ_per_mol": -36.4}, {"hydrogen_bonds_given_to_the_outer_waters": 5, "hydrogen_bonds_taken_from_them": 10, "ωB97M-V_charge_on_them_e": -0.75, "B3LYP-D4_bonds_to_the_centre_Å": {"OH": [2.063, 2.078, 2.1, 2.107, 2.107, 2.112]}, "ωB97M-V_chemical_potential_less_that_with_no_outer_waters_kJ_per_mol": -35.8}, {"hydrogen_bonds_given_to_the_outer_waters": 6, "hydrogen_bonds_taken_from_them": 10, "ωB97M-V_charge_on_them_e": -0.72, "B3LYP-D4_bonds_to_the_centre_Å": {"OH": [2.079, 2.08, 2.092, 2.097, 2.098, 2.111]}, "ωB97M-V_chemical_potential_less_that_with_no_outer_waters_kJ_per_mol": -33.5}]}, {"species": "H₃PO₄", "spin": "singlet", "the_ligands'_movable_protons_are_on": {"phosphoryl O": 3}, "most_positive_proton": {"on": "O", "ωB97M-V_charge_e": 0.447, "B3LYP-D4_bond_length_Å": 0.974}, "ωB97M-V_most_negative_donor's_charge_e": -1.07, "ωB97M-V_levels_eV": {"highest filled": -11.411, "lowest empty": 0.732}, "ωB97M-V_dipole_D": 5.22, "ωB97M-V_SMD_solvation_energy_kJ_per_mol": -77.8, "CCSD_T1_diagnostic": 0.0125, "B3LYP-D4_zero_point_energy_kJ_per_mol": 125.3, "symmetry_number": 1, "searched": {"relaxations by the learned potential": 176, "constitutions ranked by DFT": 1, "forms that DFT began to relax": 5}, "its_clusters_with_outer_waters": [{"hydrogen_bonds_given_to_the_outer_waters": 3, "hydrogen_bonds_taken_from_them": 3, "ωB97M-V_charge_on_them_e": 0.23, "ωB97M-V_chemical_potential_less_that_with_no_outer_waters_kJ_per_mol": -22.8}, {"hydrogen_bonds_given_to_the_outer_waters": 3, "hydrogen_bonds_taken_from_them": 5, "ωB97M-V_charge_on_them_e": 0.2, "ωB97M-V_chemical_potential_less_that_with_no_outer_waters_kJ_per_mol": -31.6}, {"hydrogen_bonds_given_to_the_outer_waters": 3, "hydrogen_bonds_taken_from_them": 4, "ωB97M-V_charge_on_them_e": 0.23, "ωB97M-V_chemical_potential_less_that_with_no_outer_waters_kJ_per_mol": -32.0}]}, {"species": "[Sn(HPO₄)(OH)₄(H₂O)]²⁻", "spin": "singlet", "coordination_number": 6, "shape": "octahedral", "opposite_each_other": ["H₂O and OH", "OH and OH", "OH and phosphoryl O of HPO₄"], "bonds_to_the_centre": [{"donor": "phosphoryl O of HPO₄", "B3LYP-D4_lengths_Å": [2.112], "ωB97M-V_bond_orders": [0.44]}, {"donor": "OH", "B3LYP-D4_lengths_Å": [2.043, 2.05, 2.057, 2.073], "ωB97M-V_bond_orders": [0.57, 0.56, 0.55, 0.51]}, {"donor": "H₂O", "B3LYP-D4_lengths_Å": [2.273], "ωB97M-V_bond_orders": [0.29]}], "ωB97M-V_charges_e": {"Sn": 1.93, "HPO₄": -1.63, "OH, on average": -0.59, "H₂O": 0.06}, "the_ligands'_movable_protons_are_on": {"phosphoryl O": 1}, "most_positive_proton": {"on": "O", "ωB97M-V_charge_e": 0.421, "B3LYP-D4_bond_length_Å": 0.971}, "ωB97M-V_levels_eV": {"highest filled": -9.813, "lowest empty": 0.501}, "ωB97M-V_dipole_D": 15.4, "ωB97M-V_SMD_solvation_energy_kJ_per_mol": -854.7, "CCSD_T1_diagnostic": 0.0148, "B3LYP-D4_zero_point_energy_kJ_per_mol": 272.3, "symmetry_number": 1, "searched": {"relaxations by the learned potential": 220, "constitutions ranked by DFT": 15, "forms that DFT began to relax": 9}, "other_forms": [{"form": "[Sn(H₂PO₄)(OH)₅]²⁻", "spin": "singlet", "shape": "octahedral", "donors": {"phosphoryl O of H₂PO₄": 1, "OH": 5}, "the_ligands'_movable_protons_are_on": {"phosphoryl O": 2}, "free_energy_above_it_with_no_outer_waters_kJ_per_mol": {"ωB97M-V": 0.6, "PBE0-D3(BJ)": 0.5, "r²SCAN-D4": -0.7, "LC-ωPBE-D3(BJ)": 0.9}}, {"form": "[Sn(HPO₄)(OH)₄]²⁻", "spin": "singlet", "shape": "octahedral", "donors": {"phosphoryl O of HPO₄": 2, "OH": 4}, "the_ligands'_movable_protons_are_on": {"phosphoryl O": 1}, "free_energy_above_it_with_no_outer_waters_kJ_per_mol": {"ωB97M-V": 3.4, "PBE0-D3(BJ)": 8.1, "r²SCAN-D4": 11.1, "LC-ωPBE-D3(BJ)": 4.2}}], "B3LYP-D4_harmonic_wavenumbers_cm⁻¹": "49 102 109 127 146 158 165 176 178 194 201 204 217 230 258 276 279 314 385 405 453 470 493 502 512 527 531 551 698 794 810 816 824 838 884 926 998 1102 1149 1287 1597 2582 3049 3780 3791 3792 3795 3799", "B3LYP-D4_atoms_Å": "Sn 0.000 0.000 0.000; O 1.348 1.612 0.215; P 0.997 3.101 0.563; O 0.313 3.022 2.028; O -0.060 3.601 -0.423; O 2.226 3.953 0.686; O -1.003 0.777 1.640; O -1.234 1.481 -1.203; O -1.535 -1.281 -0.482; O 1.046 -0.409 -1.715; O 1.060 -1.231 1.240; H -0.302 2.226 2.038; H -1.955 0.831 1.468; H -1.115 1.348 -2.158; H -0.833 2.405 -0.983; H -1.404 -2.125 -0.022; H 0.661 -1.194 -2.133; H 1.768 -1.668 0.742", "forms_compared_with_outer_waters": {"about": "Each is from its own search, and as DFT left it. Their free energies are by ωB97M-V and the learned potential's vibrations, and are unsure by about 10 kJ/mol. ", "forms": [{"form": "[Sn(HPO₄)(OH)₄(H₂O)]²⁻", "spin": "singlet", "shape": "octahedral", "donors": {"phosphoryl O of HPO₄": 1, "OH": 4, "H₂O": 1}, "the_ligands'_movable_protons_are_on": {"phosphoryl O": 1}, "free_energy_kJ_per_mol": 0}, {"form": "[Sn(H₂PO₄)(OH)₅]²⁻", "spin": "singlet", "shape": "octahedral", "donors": {"phosphoryl O of H₂PO₄": 1, "OH": 5}, "the_ligands'_movable_protons_are_on": {"phosphoryl O": 2}, "free_energy_kJ_per_mol": 29}]}, "its_clusters_with_outer_waters": [{"hydrogen_bonds_given_to_the_outer_waters": 2, "hydrogen_bonds_taken_from_them": 10, "ωB97M-V_charge_on_them_e": -0.55, "B3LYP-D4_bonds_to_the_centre_Å": {"phosphoryl O of HPO₄": [2.135], "OH": [2.052, 2.053, 2.06, 2.066], "H₂O": [2.216]}, "ωB97M-V_chemical_potential_less_that_with_no_outer_waters_kJ_per_mol": -33.8}], "the_first_cluster's_B3LYP-D4_atoms_Å": "Sn 0.000 0.000 0.000; O 0.729 2.002 -0.140; P -0.143 3.290 0.078; O -0.735 3.143 1.564; O -1.312 3.262 -0.908; O 0.695 4.540 0.034; O -1.342 0.667 1.421; O -1.362 0.708 -1.598; O -0.958 -1.815 -0.178; O 1.354 -0.531 -1.448; O 1.292 -0.462 1.527; H -1.053 2.173 1.668; H -2.287 0.600 1.132; H -0.960 0.715 -2.521; H -1.506 1.682 -1.407; H -0.968 -2.268 0.680; H 1.397 -1.499 -1.486; H 2.199 -0.512 1.189; O -0.412 1.093 -4.049; H 0.548 0.880 -4.060; H -0.444 2.079 -3.949; O -0.583 3.784 -3.505; H -0.933 3.632 -2.594; H 0.304 4.173 -3.323; O -3.537 -1.641 -0.954; H -3.523 -1.439 -1.901; H -2.577 -1.716 -0.696; O 1.819 4.844 -2.510; H 2.351 4.024 -2.386; H 1.382 4.920 -1.632; O -3.932 3.150 -0.171; H -2.996 3.201 -0.484; H -3.881 3.588 0.706; O -1.640 -1.192 3.466; H -0.906 -1.820 3.298; H -1.524 -0.510 2.763; O 2.279 0.547 -3.641; H 1.958 0.060 -2.823; H 2.832 -0.080 -4.130; O 3.379 4.299 0.621; H 3.658 3.712 -0.101; H 2.410 4.398 0.464; O 3.005 2.447 -1.723; H 2.935 1.819 -2.474; H 2.224 2.235 -1.162; O 0.647 -2.724 2.803; H 0.936 -1.921 2.285; H 0.507 -3.415 2.138; O -3.994 0.530 0.728; H -4.043 1.413 0.290; H -3.930 -0.150 0.018; O -3.163 4.383 2.259; H -3.438 3.952 3.083; H -2.273 4.012 2.069"}], "run_times": ["a search by a learned potential (OrbMol-v2, with a cheap continuum), with single points by B3LYP-D4 in C-PCM water in PySCF, 3 runs (3 to 13 atoms): 18 to 76 s each on 8 vCPUs (AMD EPYC).", "relaxation of the likeliest forms by B3LYP-D4 in C-PCM water, in PySCF, 2 runs (13 to 18 atoms): 133 to 674 s each on 8 vCPUs (AMD EPYC, Intel Xeon).", "a search by a learned potential (OrbMol-v2, with a cheap continuum), with single points and forces by B3LYP-D4 in C-PCM water in PySCF (13 atoms): 128 s on 8 vCPUs (AMD EPYC).", "relaxation of the likeliest forms by B3LYP-D4 in C-PCM water, in PySCF, 2 runs (3 to 8 atoms): 17 to 136 s each on 4 vCPUs (AMD EPYC).", "vibrations by B3LYP-D4 in C-PCM water, in PySCF, 2 runs (3 to 8 atoms): 5 to 113 s each on 4 vCPUs (AMD EPYC).", "def2-TZVPD single points in PySCF, in four functionals in SMD water, and in ωB97M-V also in C-PCM and a vacuum, 12 runs (3 to 18 atoms): 11 to 739 s each on 4 vCPUs (AMD EPYC, Intel Xeon).", "vibrations by B3LYP-D4 in C-PCM water, in PySCF, 4 runs (13 to 18 atoms): 118 to 379 s each on 16 vCPUs (AMD EPYC, Intel Xeon).", "a search of outer waters by a learned potential (OrbMol-v2, with a cheap continuum), 8 runs (44 to 54 atoms): 632 to 973 s each on 32 vCPUs (AMD EPYC, Intel Xeon).", "relaxation with outer waters by B3LYP-D4 in C-PCM water, in PySCF, 8 runs (44 to 54 atoms): 554 to 1,623 s each on 16 vCPUs (AMD EPYC, Intel Xeon).", "vibrations with outer waters by B3LYP-D4 in C-PCM water, in PySCF, 12 runs (44 to 54 atoms): 1,184 to 2,095 s each on 32 vCPUs (AMD EPYC, Intel Xeon).", "def2-TZVPD single points in PySCF, in three functionals in SMD water, 6 runs (44 to 49 atoms): 518 to 867 s each on 16 vCPUs (AMD EPYC, Intel Xeon).", "a search by a learned potential (OrbMol-v2, with a cheap continuum), with single points and forces by B3LYP-D4 in C-PCM water in PySCF (18 atoms): 356 s on 16 vCPUs (AMD EPYC).", "def2-TZVPD single points in PySCF, in three functionals in SMD water, 2 runs (54 atoms): 849 to 2,068 s each on 32 vCPUs (AMD EPYC)."]}